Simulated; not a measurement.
{"formula": "In3WO7", "space_group": "P1", "property": "Bader charges", "method": {"name": "r²SCAN+U (U = 3 eV on W), with Bader's analysis of the density", "program": "our DFT code", "known_error": "In our tests on over 100 crystals, our DFT code's and VASP's mean charges of an element differed by 0.01 e in the median, and by about 0.3 e at most, in perchlorates, where our DFT code's match a calculation with all the electrons."}, "notes": ["Sites are numbered by element in the order of the structure's list, and are given only where an element's atoms differ by 0.05 e or more.", "A Bader charge is not an oxidation state: in a salt it's usually smaller, and in an alloy it also counts how the atoms share the space.", "Our own script averages the atoms' charges, and gives any maximum of the density on a bond between two like atoms of a non-metal or metalloid to those atoms.", "The values leave out spin–orbit coupling.", "The remaining notes are on the crystal's structure and ground state.", "The gap in r²SCAN+U may be too narrow, but a U on Mo or W can also open a gap in a crystal that is really a metal.", "The magnetic orders were compared without spin–orbit coupling, which is strong on W, and can change which is lowest.", "r²SCAN+U can choose the wrong magnetic order, or give one to a crystal that really has none.", "A U can give moments to a compound with one d electron that really has none, as it does the metal SrVO₃, and VO₂, whose ions really pair.", "With a U, an order of the d orbitals can distort a crystal far more than it really does."], "values": {"mean_charges_e": {"In": 1.99, "W": 2.92, "O": -1.27}, "charges_of_unlike_sites_e": {"In1": 1.97, "In2": 1.97, "In3": 2.02, "In4": 1.97, "In5": 1.97, "In6": 2.03, "O1": -1.29, "O2": -1.28, "O3": -1.27, "O4": -1.24, "O5": -1.27, "O6": -1.26, "O7": -1.27, "O8": -1.26, "O9": -1.26, "O10": -1.28, "O11": -1.24, "O12": -1.28, "O13": -1.28, "O14": -1.3}, "mean_basin_volumes_Å3": {"In": 12.0, "W": 9.9, "O": 12.6}}, "structure": {"cell": {"a": 6.184, "b": 6.353, "c": 7.195, "alpha": 89.95, "beta": 89.95, "gamma": 71.29}, "sites": [["In", "1a", 0, 0, 0], ["In", "1a", 0.0063, 0.9527, 0.5007], ["In", "1a", 0.4748, 0.4747, 0.4954], ["In", "1a", 0.4873, 0.9997, 0.7533], ["In", "1a", 0.5186, 0.9523, 0.2532], ["In", "1a", 0.533, 0.4777, 0.9956], ["W", "1a", 0.0085, 0.4732, 0.2528], ["W", "1a", 0.9991, 0.4798, 0.7546], ["O", "1a", 0.0575, 0.5689, 0.504], ["O", "1a", 0.0982, 0.1348, 0.7257], ["O", "1a", 0.1148, 0.1471, 0.2858], ["O", "1a", 0.3088, 0.4659, 0.2163], ["O", "1a", 0.3187, 0.4138, 0.7788], ["O", "1a", 0.3815, 0.822, 0.5091], ["O", "1a", 0.3844, 0.833, 0.9956], ["O", "1a", 0.6211, 0.1199, 0.4961], ["O", "1a", 0.6229, 0.1298, 0.0088], ["O", "1a", 0.6873, 0.5438, 0.2772], ["O", "1a", 0.6984, 0.4889, 0.7163], ["O", "1a", 0.8934, 0.8081, 0.7832], ["O", "1a", 0.9102, 0.8202, 0.2273], ["O", "1a", 0.9484, 0.3756, 0.0044]], "relaxed_in": "r²SCAN+U (U = 3 eV on W)", "starting_structure": "a calculated one from the Alexandria database"}, "ground_state": {"method": "r²SCAN+U", "program": "our DFT code", "energy_above_hull_meV_per_atom": 81, "magnetic_order": "antiferromagnetic"}, "notes_on_the_results": {"notes": ["The remaining notes are on the crystal's structure and ground state.", "The crystal's structure is within 0.1 Å of space group P2_1.", "The crystal's relaxation began in space group C222_1 with 22 atoms in the primitive cell, and didn't keep that symmetry."]}, "run_times": {"this_property": ["Our DFT code, r²SCAN+U single point with Bader charges (44 atoms, 192 k-points, spin-polarised): 6.3 min on 32 vCPUs (AMD EPYC)."]}}